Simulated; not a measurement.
{"material": "amorphous SiO₂/largely crystalline HfO₂ with an oxide layer of 75% Gd and 25% Li", "family": "dipole layers between amorphous silica and largely crystalline hafnia", "design": {"dopant": "Gd", "codopant": "Li", "share": 25}, "added_cations_1e14_per_cm2": {"Gd": 5.44, "Li": 1.81}, "method": "Learned potentials made this structure. NEP89 quenched the two films, and PET-MAD relaxed them, and then, with every mass set to 25 u, melted the middle of the stack at 5000 K, held it at 3200 K for 4.5 ps, cooled it to 1400 K in 9 ps and then to 100 K, and relaxed it. r²SCAN in VASP at 420 eV (PAW, Γ point, dipole correction) then relaxed it for up to 12 steps, towards 0.12 eV/Å. Atoms tagged 0 stayed where the potentials put them, and those tagged 2 moved as one body. A threshold shift is the vacuum step of a blank, which is the same stack with a layer of HfO₂, less this stack's. The learned potential is poor for open 4f shells, so it melted Y in place of Gd, and only the DFT relaxation tells the two apart. There Gd is trivalent, with its 4f electrons held in the core, so their levels are left out of the gap. Our DFT code has no PAW file of Eu, Gd or Yb with 4f in the core, so VASP calculated these cells. The undoped ones are our DFT code's.", "check_against_measurements": "This method missed its check: for six elements, differences between mean shifts were 0.32 V off, where 0.25 was allowed and predicting no change gives 0.44. That supports a large change's direction, and not its size. The other quantities are unchecked. Measured with Gd alone, in other stacks: about −0.35 V from a cap of unknown dose, though +0.11 V without the gate's silicon overlayer (Caraveo-Frescas et al., Applied Physics Letters, 2012). No measured shift was compared for Li.", "limits": "There is no silicon channel, gate metal or fixed charge, and the layer was put at the interface by hand. The potentials have no explicit long-range electrostatics. PET-MAD's energies favour large dipoles more than r²SCAN's do, so it probably exaggerates differences between layers. The slab's free faces can set its gap. The melt's height is fixed by an assumed volume for each oxide, which the added thickness mostly repeats.", "note": "This is one small glass. Its step scatters from glass to glass by 0.6 to 1.2 V, depending on the layer, so only the mean of many is a prediction. A state's shares are of its weight inside VASP's PAW spheres, and another division would give other shares.", "zero_of_the_shifts": "The blank only adds HfO₂ to HfO₂, which should shift nothing, yet its vacuum step lies 0.26 ± 0.05 V from that of the stack with no layer, for an unknown cause. So the zero of these shifts is unsure by about that much, and those from the blank were mostly more negative than the measured ones.", "threshold_shift_of_all_cells_V": {"mean": -0.629, "standard_error": 0.085, "cells": 126, "mean_from_the_stack_with_no_layer": -0.366}, "r2SCAN": {"vacuum_step_hafnia_less_silica_eV": -2.254, "slab_gap_eV": 4.212, "highest_filled_state_shares": {"O": 0.9, "Si": 0.0, "Hf": 0.03, "Gd": 0.07, "Li": 0.01}, "lowest_empty_state_shares": {"O": 0.15, "Si": 0.0, "Hf": 0.85, "Gd": 0.0, "Li": 0.0}, "threshold_shift_V": 1.506, "largest_force_left_eV_per_angstrom": 0.409, "dopants": {"Gd": {"effective_coordination_number": 5.44, "oxygen_bond_angstrom": 2.295, "share_of_its_oxygens_on_Si": 0.28, "share_of_its_oxygens_on_Hf": 0.8}, "Li": {"effective_coordination_number": 2.43, "oxygen_bond_angstrom": 1.899, "share_of_its_oxygens_on_Si": 0.8, "share_of_its_oxygens_on_Hf": 0.0}}, "Si_O_Si_bridges": 44, "oxygens_on_one_Si": 9, "O_O_bonds": 0}, "structure_from_the_learned_potentials": {"cell_angstrom": [10.5, 10.5, 29.0], "elements": "O Si Si O Si Si O O O O O O O O Si Si O Si O O Si O Si O O O O O O O O O Si Si Si Si O Si O O O O O O O O O Si Si Si O O Si O Si Si Si O O Si O Si O O O O O O O O Si O O O O Hf O Hf Hf O O Hf O O Hf O O O O O O O O O Hf O O O O Hf Hf O Hf Hf Hf O O Hf O Hf O O Hf Hf Hf O Hf O Hf Hf O Hf O O O O O O O O O O O O Hf O O Hf O O Hf Hf O O Gd O Gd Li Gd O O O O Gd O O O O Li O Gd Gd", "tags": "001111010100100111101010100001111000001110011111100001000101111000001001212112212111211222221112121212211222212222211212111111122121111222211212111111111111111111", "positions_angstrom": [[3.792, 8.636, 7.815], [7.759, 6.128, 6.082], [10.34, 1.204, 9.566], [9.888, 10.135, 9.397], [0.137, 8.718, 9.154], [2.347, 9.388, 11.222], [2.529, 9.743, 5.886], [4.054, 5.137, 10.004], [0.84, 8.974, 7.689], [9.723, 7.359, 9.169], [9.82, 1.981, 8.217], [0.315, 0.647, 6.197], [1.154, 8.616, 10.453], [5.934, 2.507, 5.791], [5.158, 8.145, 8.556], [9.141, 2.148, 12.349], [8.18, 3.418, 12.061], [3.111, 1.135, 9.388], [3.674, 2.153, 10.676], [5.305, 6.587, 8.174], [2.978, 0.369, 13.782], [7.894, 6.068, 7.693], [4.839, 5.121, 11.405], [7.062, 10.428, 5.746], [6.674, 2.931, 9.84], [6.581, 5.103, 5.634], [7.075, 1.338, 7.943], [5.059, 8.904, 5.508], [7.426, 7.683, 5.673], [5.229, 8.152, 10.17], [3.33, 8.357, 11.955], [6.343, 0.455, 10.497], [7.537, 3.998, 10.663], [0.003, 4.905, 6.22], [1.467, 10.311, 6.97], [2.9, 5.617, 6.015], [6.392, 8.9, 7.813], [5.436, 4.038, 6.099], [4.128, 4.059, 12.379], [4.707, 6.431, 12.307], [9.543, 4.252, 14.856], [0.161, 3.307, 6.067], [8.515, 2.015, 5.894], [6.43, 5.043, 11.224], [4.488, 10.394, 14.058], [1.965, 10.271, 12.583], [1.354, 1.504, 10.134], [0.098, 3.08, 14.681], [6.123, 1.462, 9.254], [7.073, 1.446, 6.325], [10.377, 5.223, 7.819], [4.625, 1.343, 8.523], [3.629, 8.592, 6.179], [8.669, 4.878, 9.87], [6.535, 8.962, 6.174], [9.963, 1.967, 6.597], [4.356, 5.309, 8.438], [2.975, 1.924, 13.227], [9.2, 5.596, 5.499], [4.137, 2.446, 12.178], [3.243, 10.195, 10.173], [4.866, 7.94, 11.73], [9.467, 1.636, 10.871], [1.372, 5.433, 5.547], [4.016, 4.548, 5.428], [2.956, 5.472, 7.64], [5.168, 4.098, 7.714], [2.117, 0.875, 8.044], [2.185, 0.254, 15.203], [3.246, 7.139, 5.607], [9.157, 5.873, 8.672], [0.054, 2.602, 13.097], [4.216, 7.541, 23.572], [4.242, 3.882, 19.921], [0.719, 10.355, 23.527], [5.781, 10.328, 19.479], [4.192, 9.056, 19.875], [0.718, 3.735, 22.037], [4.219, 8.987, 22.05], [9.113, 4.32, 17.551], [5.97, 5.15, 21.556], [2.602, 5.059, 19.359], [7.693, 6.546, 19.576], [8.514, 1.006, 13.319], [4.218, 3.734, 22.04], [0.712, 4.474, 19.815], [9.056, 1.717, 19.006], [5.97, 10.4, 21.566], [0.718, 5.101, 23.512], [7.716, 10.354, 23.527], [7.72, 5.102, 23.513], [2.468, 5.149, 21.557], [7.74, 3.98, 19.859], [10.305, 9.265, 15.097], [2.421, 10.299, 19.38], [7.716, 2.297, 23.568], [1.604, 3.488, 15.221], [7.716, 7.542, 23.571], [2.642, 9.168, 17.766], [5.967, 6.397, 23.142], [8.958, 0.098, 15.404], [4.216, 2.295, 23.571], [0.718, 8.989, 22.053], [1.952, 1.849, 16.511], [7.834, 2.752, 17.86], [2.469, 2.62, 21.755], [9.468, 7.874, 21.761], [7.718, 8.988, 22.051], [9.467, 10.401, 21.571], [6.047, 5.406, 19.383], [5.967, 7.874, 21.76], [2.467, 10.401, 21.568], [9.467, 6.396, 23.143], [9.466, 1.153, 23.152], [2.468, 6.396, 23.142], [2.526, 6.362, 17.853], [9.344, 5.286, 19.383], [0.718, 2.297, 23.567], [9.456, 10.38, 19.305], [5.967, 1.15, 23.149], [1.405, 1.102, 18.243], [9.614, 5.82, 16.119], [8.996, 9.823, 17.437], [3.99, 1.706, 16.585], [9.752, 6.746, 17.985], [6.041, 3.926, 17.909], [4.052, 1.083, 19.531], [9.467, 2.622, 21.757], [4.222, 10.353, 23.524], [5.698, 9.3, 17.699], [4.219, 5.1, 23.513], [2.804, 3.698, 17.712], [7.939, 6.815, 15.788], [0.665, 9.412, 19.911], [4.131, 7.714, 18.059], [9.469, 5.149, 21.555], [5.966, 2.621, 21.756], [7.717, 3.736, 22.038], [2.468, 7.875, 21.76], [4.247, 6.386, 19.658], [4.53, 2.638, 18.322], [2.468, 1.152, 23.15], [3.847, 7.554, 15.887], [0.718, 7.541, 23.571], [5.734, 0.36, 16.061], [7.188, 9.741, 14.962], [2.927, 5.299, 15.887], [5.57, 3.747, 13.934], [5.78, 7.012, 14.892], [5.854, 6.675, 17.678], [7.599, 1.682, 16.179], [0.954, 6.425, 15.536], [4.91, 5.129, 14.991], [1.605, 8.512, 15.914], [5.555, 2.065, 12.82], [6.245, 1.393, 18.348], [10.403, 1.76, 15.652], [5.975, 8.484, 12.739], [1.426, 1.747, 11.976], [7.682, 9.442, 19.815], [6.516, 0.113, 12.621], [7.752, 7.904, 17.797]]}, "structure_after_r2SCAN": {"cell_angstrom": [10.5, 10.5, 29.0], "elements": "O Si Si O Si Si O O O O O O O O Si Si O Si O O Si O Si O O O O O O O O O Si Si Si Si O Si O O O O O O O O O Si Si Si O O Si O Si Si Si O O Si O Si O O O O O O O O Si O O O O Hf O Hf Hf O O Hf O O Hf O O O O O O O O O Hf O O O O Hf Hf O Hf Hf Hf O O Hf O Hf O O Hf Hf Hf O Hf O Hf Hf O Hf O O O O O O O O O O O O Hf O O Hf O O Hf Hf O O Gd O Gd Li Gd O O O O Gd O O O O Li O Gd Gd", "tags": "001111010100100111101010100001111000001110011111100001000101111000001001212112212111211222221112121212211222212222211212111111122121111222211212111111111111111111", "positions_angstrom": [[3.792, 8.636, 7.815], [7.759, 6.128, 6.082], [10.39, 1.268, 9.556], [9.975, 10.184, 9.47], [0.121, 8.718, 9.142], [2.206, 9.417, 11.226], [2.529, 9.743, 5.886], [3.958, 5.097, 9.983], [0.84, 8.974, 7.689], [9.673, 7.384, 9.14], [9.82, 1.981, 8.217], [0.315, 0.647, 6.197], [1.125, 8.529, 10.424], [5.934, 2.507, 5.791], [5.158, 8.145, 8.556], [9.002, 2.358, 12.188], [7.894, 3.49, 11.949], [3.102, 1.161, 9.402], [3.774, 2.125, 10.727], [5.305, 6.587, 8.174], [2.509, 0.495, 13.713], [7.894, 6.068, 7.693], [4.826, 5.176, 11.328], [7.062, 10.428, 5.746], [6.572, 3.057, 9.723], [6.581, 5.103, 5.634], [7.075, 1.338, 7.943], [5.059, 8.904, 5.508], [7.426, 7.683, 5.673], [5.187, 8.24, 10.158], [3.211, 8.419, 11.977], [6.361, 0.596, 10.484], [7.428, 4.129, 10.533], [0.003, 4.905, 6.22], [1.467, 10.311, 6.97], [2.9, 5.617, 6.015], [6.392, 8.9, 7.813], [5.436, 4.038, 6.099], [4.332, 4.043, 12.362], [4.603, 6.488, 12.196], [9.092, 4.831, 14.5], [0.161, 3.307, 6.067], [8.515, 2.015, 5.894], [6.386, 5.28, 10.971], [3.93, 10.397, 14.142], [1.645, 10.307, 12.492], [1.393, 1.682, 10.096], [-0.328, 3.681, 14.411], [6.104, 1.549, 9.212], [7.073, 1.446, 6.325], [10.377, 5.223, 7.819], [4.625, 1.343, 8.523], [3.629, 8.592, 6.179], [8.702, 4.879, 9.864], [6.535, 8.962, 6.174], [9.963, 1.967, 6.597], [4.356, 5.309, 8.438], [2.735, 2.053, 13.119], [9.2, 5.596, 5.499], [4.098, 2.432, 12.261], [3.137, 10.221, 10.195], [4.732, 8.013, 11.679], [9.464, 1.8, 10.781], [1.372, 5.433, 5.547], [4.016, 4.548, 5.428], [2.956, 5.472, 7.64], [5.168, 4.098, 7.714], [2.117, 0.875, 8.044], [1.568, 0.682, 15.037], [3.246, 7.139, 5.607], [9.157, 5.873, 8.672], [-0.182, 3.066, 12.884], [3.651, 8.492, 23.24], [3.739, 4.772, 19.615], [0.154, 11.306, 23.195], [5.229, 11.19, 19.133], [3.647, 9.956, 19.608], [0.153, 4.686, 21.705], [3.654, 9.938, 21.718], [8.537, 5.122, 17.231], [5.405, 6.101, 21.224], [2.031, 5.942, 19.076], [7.184, 7.429, 19.122], [8.433, 1.225, 13.183], [3.652, 4.686, 21.708], [0.131, 5.351, 19.522], [8.483, 2.601, 18.686], [5.405, 11.351, 21.234], [0.152, 6.052, 23.18], [7.15, 11.306, 23.195], [7.155, 6.053, 23.18], [1.903, 6.1, 21.224], [7.194, 4.906, 19.547], [9.623, 9.683, 14.926], [1.894, 11.183, 19.099], [7.15, 3.248, 23.236], [1.177, 4.039, 14.946], [7.15, 8.493, 23.239], [2.154, 10.061, 17.519], [5.402, 7.348, 22.81], [8.567, 0.74, 15.272], [3.651, 3.246, 23.238], [0.153, 9.94, 21.721], [1.455, 2.344, 16.145], [7.254, 3.552, 17.516], [1.903, 3.571, 21.423], [8.903, 8.825, 21.429], [7.153, 9.939, 21.719], [8.901, 11.352, 21.239], [5.521, 6.284, 19.022], [5.402, 8.825, 21.427], [1.902, 11.352, 21.236], [8.902, 7.347, 22.81], [8.901, 2.104, 22.819], [1.902, 7.348, 22.81], [1.74, 7.321, 17.708], [8.794, 6.156, 19.009], [0.153, 3.248, 23.235], [8.914, 11.297, 19.082], [5.402, 2.101, 22.817], [0.869, 1.962, 17.973], [8.998, 6.441, 15.712], [8.655, 10.612, 17.254], [3.447, 2.542, 16.257], [9.286, 7.556, 17.494], [5.512, 4.777, 17.594], [3.507, 1.961, 19.182], [8.902, 3.573, 21.425], [3.657, 11.304, 23.192], [5.103, 10.14, 17.399], [3.654, 6.052, 23.181], [2.28, 4.613, 17.507], [7.333, 7.408, 15.442], [0.121, 10.292, 19.616], [3.566, 8.57, 17.736], [8.903, 6.1, 21.223], [5.401, 3.572, 21.424], [7.151, 4.687, 21.706], [1.903, 8.826, 21.428], [3.717, 7.24, 19.277], [3.965, 3.523, 18.006], [1.902, 2.103, 22.818], [3.117, 8.154, 15.758], [0.153, 8.492, 23.239], [5.21, 1.176, 15.643], [6.802, 10.309, 14.996], [2.27, 5.972, 15.679], [5.093, 4.251, 14.154], [5.135, 7.615, 14.836], [5.297, 7.53, 17.294], [7.141, 2.47, 15.856], [0.33, 6.976, 15.21], [4.271, 5.701, 14.883], [0.731, 8.946, 16.128], [5.336, 1.932, 13.18], [5.686, 2.261, 18.015], [9.924, 2.384, 15.398], [5.77, 8.617, 12.732], [1.326, 2.423, 11.79], [7.127, 10.373, 19.514], [6.522, 0.163, 12.548], [7.256, 8.769, 17.287]]}, "run_times": ["melt and quench of 2 cells with the learned potential PET-MAD, 64 runs (162 atoms): 2,185 to 7,418 s each on 4 vCPUs (AMD EPYC, Intel Xeon).", "r²SCAN relaxation in VASP, 126 runs (162 atoms): 1,263 to 5,955 s each on 16 vCPUs (AMD EPYC, Intel Xeon).", "HSE06 single point in VASP, 4 runs (162 atoms): 1,555 to 2,656 s each on 16 vCPUs (AMD EPYC)."]}